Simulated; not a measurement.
{"reaction": "B(CH2tBu)Cl2 → BCl2 + CH2tBu", "what": "Loss of CH2tBu from dichloro(neopentyl)borane as a radical, in the gas", "ligands": {"CH2tBu": "neopentyl"}, "about": "Each species is calculated as one uncharged molecule in vacuum, in its lowest form found, whatever its form in a real solid, liquid or vapour. Molecules are chosen to fill series, and some have never been made.", "series": ["Loss of CH2tBu from M(CH2tBu)Cl2 as a radical, in the gas", "Loss of X from BCl2X as a radical, in the gas"], "method": {"program": "The DFT code, in Gaussian basis sets, with all electrons and scalar relativity (X2C).", "structures": "Shapes, conformers and spins were searched with the learned potential OrbMol-v2. The lowest few of each spin were then relaxed in PBE0-D3(BJ), which also gave the harmonic vibrations. That used x2c-TZVPPall on C and H, and the energies' basis on other atoms.", "energies": "Single points on those structures, each with a search for lower electronic states, in x2c-TZVPPall (quadruple zeta from K on) with added diffuse functions, and with no counterpoise correction. Open shells are unrestricted, and so is a singlet where that lowers it. Each species has the spin that is lowest in ωB97M-V, which is the main method. ωB97M(2) is a double hybrid.", "CCSD(T)": "On restricted Hartree–Fock orbitals, in x2c-TZVPPall, plus MP2's change on going to x2c-QZVPPall with added diffuse functions. Hf to Hg instead have cc-pwCVTZ-PP and cc-pwCVQZ-PP, with core potentials. The valence is correlated, with any shells just under it, and the rest is frozen. It isn't extrapolated to a complete basis.", "thermal_terms": "An ideal gas at 1 bar, of rigid rotors with PBE0-D3(BJ)'s unscaled harmonic vibrations. The entropy of modes under about 100 cm⁻¹ is damped by Grimme's formula. Only one conformer counts, so entropies and free energies of floppy molecules are rough. All the methods share these terms, and the spin–orbit shift.", "charges_and_bond_orders": "Intrinsic charges and spin populations come from the DFT code's own form of intrinsic atomic orbitals, and bond orders are Wiberg–Mayer indices in similar orbitals.", "spin_orbit_coupling": "Only degenerate radicals' first-order lowering is counted, from their PBE0 orbitals, or for a free atom from the DFT code's built-in PBE atom."}, "check_against_measurements": "This reaction counts as unchecked, as the check had too few cases like it. On 36 measured main-group bond enthalpies (nearly all to H, halogens or alkyls, and none of them to Ga or In), ωB97M-V is off by a mean of 10 kJ/mol (3.1%), and passes the marks that were set beforehand.", "check_of_the_search": "Of 139 random reactions that were searched again, with 2.5 times the effort and other random starts, 0 of 263 species and 2 of 32 saddles came out over 4 kJ/mol lower. The largest fall in a barrier was 41 kJ/mol (13%). The reaction enthalpies moved by a mean of 0.1 kJ/mol (0.04%). That leaves out 1 whose repeat hadn't ended.", "products_less_reactants": {"enthalpy_at_298_K_kJ_per_mol": {"ωB97M-V": 438.1, "PBE0-D3(BJ)": 414.8, "r²SCAN-D4": 391.6, "ωB97M(2)": 436.0, "CCSD(T)": 426.8}, "agreement": "The 5 values agree on its sign. They span 47 kJ/mol, or 11% of ωB97M-V's.", "its_parts_kJ_per_mol": {"ωB97M-V electronic energy": 454.4, "spin–orbit shift": 0.0, "PBE0-D3(BJ) zero-point energy": -20.1, "heating to 298 K": 3.9}, "PBE0-D3(BJ)_entropy_at_298_K_J_per_mol_K": 199, "ωB97M-V_Gibbs_energy_at_1_bar_kJ_per_mol": {"298 K": 379, "500 K": 337, "700 K": 295}, "D3(BJ)_dispersion's_part_of_PBE0's_value_kJ_per_mol": 14.8}, "the_broken_bond_in_PBE0-D3(BJ)": {"ligand": "CH2tBu", "distances_Å": {"B–C": 1.558}, "bond_order": 1.02, "relaxed_force_constant_N_per_m": 376, "ligand's_intrinsic_charge_e": -0.08, "ligand's_Bader_charge_e": -0.6, "electronic_energy_to_part_the_unrelaxed_fragments_kJ_per_mol": 478, "their_relaxation_afterwards_kJ_per_mol": {"the rest": -7, "the ligand": -39}}, "ceilings_on_the_rate": {"method": "A rough ceiling, as no path was searched: the equilibrium constant, times the rate at which the two products would rejoin if every collision of hard spheres 5 Å across did so, and at most kT/h. A barrier to rejoining, a change of spin or the need to line up makes the real rate lower, perhaps by powers of ten. It's the forward rate alone, in the high-pressure limit, so a small molecule at a reactor's pressure can be far slower, and a surface far faster. The rates aren't checked against measurements, and an error of 10 kJ/mol changes one 8-fold at 300 °C. The methods share their entropies, whose error can be tenfold too, and isn't in the spread.", "200 °C": {"log10_of_the_rate_per_s": {"ωB97M-V": -28.0, "PBE0-D3(BJ)": -25.5, "r²SCAN-D4": -22.9, "ωB97M(2)": -27.8, "CCSD(T)": -26.8}, "spread_across_methods_in_powers_of_ten": 5.1, "in_ωB97M-V": {"set_by": "the products' parting", "ΔH_kJ_per_mol": 438, "log10_of_the_prefactor_of_exp(−ΔH/RT)_per_s": 20.4}}, "300 °C": {"log10_of_the_rate_per_s": {"ωB97M-V": -19.6, "PBE0-D3(BJ)": -17.4, "r²SCAN-D4": -15.3, "ωB97M(2)": -19.4, "CCSD(T)": -18.5}, "spread_across_methods_in_powers_of_ten": 4.2, "in_ωB97M-V": {"set_by": "the products' parting", "ΔH_kJ_per_mol": 438, "log10_of_the_prefactor_of_exp(−ΔH/RT)_per_s": 20.3}}, "400 °C": {"log10_of_the_rate_per_s": {"ωB97M-V": -13.6, "PBE0-D3(BJ)": -11.8, "r²SCAN-D4": -10.0, "ωB97M(2)": -13.5, "CCSD(T)": -12.7}, "spread_across_methods_in_powers_of_ten": 3.6, "in_ωB97M-V": {"set_by": "the products' parting", "ΔH_kJ_per_mol": 437, "log10_of_the_prefactor_of_exp(−ΔH/RT)_per_s": 20.3}}}, "species": [{"species": "B(CH2tBu)Cl2", "name": "dichloro(neopentyl)borane", "formula": "C5H11BCl2", "spin": "singlet", "starts_relaxed": {"by the learned potential": 32, "by DFT, until clearly higher": 2}, "in_PBE0-D3(BJ)": {"bonds_to_the_centre": [{"ligand": "CH2tBu", "count": 1, "distances_Å": {"B–C": 1.558}, "bond_order": 1.02, "relaxed_force_constant_N_per_m": 376, "ligand's_intrinsic_charge_e": -0.08}, {"ligand": "Cl", "count": 2, "distances_Å": {"B–Cl": 1.753}, "bond_order": 1.21, "relaxed_force_constant_N_per_m": 333, "ligand's_intrinsic_charge_e": -0.07}], "angles_degrees": {"C–B–Cl": [122], "Cl–B–Cl": [117]}, "centre's_charge_e": {"intrinsic": 0.23, "Bader": 2.02}, "dipole_moment_D": 1.65, "highest_filled_level_eV": -8.62, "orbital_gap_eV": 7.24, "zero_point_energy_kJ_per_mol": 411.4, "entropy_at_298_K_J_per_mol_K": 411, "strongest_harmonic_infrared_bands_[cm⁻¹,km/mol]": [[789, 59], [945, 166], [1091, 106], [3038, 66], [3119, 112]], "atoms_Å": "B 0.000 0.000 0.000; C -1.350 -3.121 1.975; C -1.443 -2.013 0.931; C -2.652 -1.136 1.242; C -1.610 -2.641 -0.449; C -0.131 -1.186 1.002; H -1.233 -2.706 2.979; H -2.254 -3.735 1.968; H -0.497 -3.775 1.779; H -2.792 -0.356 0.490; H -2.547 -0.647 2.213; H -3.560 -1.742 1.265; H -1.736 -1.885 -1.227; H -2.492 -3.286 -0.467; H -0.742 -3.250 -0.715; H -0.039 -0.794 2.020; H 0.705 -1.873 0.839; Cl 0.732 -0.210 -1.579; Cl -0.554 1.613 0.407"}}, {"species": "BCl2", "name": "boron dichloride", "formula": "BCl2", "spin": "doublet", "⟨S²⟩_in_ωB97M-V": 0.752, "starts_relaxed": {"by the learned potential": 8, "by DFT, until clearly higher": 3}, "in_PBE0-D3(BJ)": {"bonds_to_the_centre": [{"ligand": "Cl", "count": 2, "distances_Å": {"B–Cl": 1.719}, "bond_order": 1.35, "relaxed_force_constant_N_per_m": 373, "ligand's_intrinsic_charge_e": -0.01}], "angles_degrees": {"Cl–B–Cl": [125]}, "centre's_charge_e": {"intrinsic": 0.02, "Bader": 1.42}, "centre's_intrinsic_spin_population": 0.88, "dipole_moment_D": 0.28, "highest_filled_level_eV": -6.45, "orbital_gap_eV": 4.4, "zero_point_energy_kJ_per_mol": 11.9, "entropy_at_298_K_J_per_mol_K": 270, "strongest_harmonic_infrared_bands_[cm⁻¹,km/mol]": [[282, 1], [703, 19], [1008, 388]], "atoms_Å": "B 0.000 0.000 0.000; Cl -1.614 -0.338 0.486; Cl 0.955 -0.980 -1.041"}}, {"species": "CH2tBu", "name": "neopentyl radical", "formula": "C5H11", "smiles": "[CH2]C(C)(C)C", "spin": "doublet", "⟨S²⟩_in_ωB97M-V": 0.753}], "run_times": ["search over shapes, conformers and spins, with the learned potential OrbMol-v2, 3 runs (3 to 19 atoms): 9 to 93 s each on 4 vCPUs (AMD EPYC, Intel Xeon).", "PBE0-D3(BJ) relaxations and vibrations, in the DFT code (19 atoms): 181 s on 8 vCPUs (AMD EPYC).", "single points in four functionals, with PBE0's charges and bond orders, in the DFT code (19 atoms): 102 s on 8 vCPUs (AMD EPYC).", "PBE0-D3(BJ) relaxations and vibrations, in the DFT code, 2 runs (3 to 16 atoms): 58 to 80 s each on 4 vCPUs (AMD EPYC, Intel Xeon).", "single points in four functionals, with PBE0's charges and bond orders, in the DFT code, 2 runs (3 to 16 atoms): 13 to 75 s each on 4 vCPUs (AMD EPYC).", "CCSD(T) in a triple-zeta basis, and MP2 in a quadruple-zeta one, in the DFT code, 2 runs (16 to 19 atoms): 175 to 433 s each on 16 vCPUs (AMD EPYC, Intel Xeon).", "CCSD(T) in a triple-zeta basis, and MP2 in a quadruple-zeta one, in the DFT code (3 atoms): 8 s on 4 vCPUs (AMD EPYC).", "PBE0-D3(BJ) single points of the two unrelaxed fragments, in the DFT code (3 atoms): 8 s on 4 vCPUs (AMD EPYC)."]}